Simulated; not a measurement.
{"formula": "FeCo2Ni", "space_group": "Cmme", "property": "orbital make-up of the electronic states", "method": {"name": "r²SCAN, with Löwdin's projections of the states", "program": "our DFT code", "known_error": "In our tests on 61 crystals, our DFT code and VASP agreed within 0.05 eV on a centre and 1 point on a share nine times in ten, but another choice of orbitals often changes a share by 10 to 60% of itself, and typically moves a centre by 0.1 eV, or by 0.3 for an early metal's d and 0.7 for a metal's p."}, "notes": ["Our DFT code projects the states on free atoms' orbitals, made orthogonal by Löwdin's method, and our own script averages over energy, so counts and shares are approximate.", "A shell's centre is the mean energy of the middle 80% of its filled states, over all its element's atoms, and its marks are the means around their 10% and 90% points. Its count includes its share of the bonds, so a formally empty shell has one too.", "Energies are from the Fermi level, and states are counted down to −12 eV. A shell may have gaps between its marks, so its centre is a mean and needn't be a level. Weight in a distant band can pull a mark far out, and the centre too.", "Densities of states are of both spins, and are converged to about 5%, except beside narrow peaks and in dips. Those at the Fermi level are averaged over about 0.1 eV, so beside a steep edge they take in its tail.", "The rest of the states lies in shells that aren't named, such as most elements' outer s, or in no orbital, as between the atoms. Most metals' empty p shells aren't projected on, so their neighbours' counts and shares take in part of that weight.", "The remaining notes are on the crystal's structure and ground state.", "r²SCAN puts the magnetic metals Cr, Fe and Co too low in energy beside many of their compounds, so one that has been made can seem unstable, most of all where that element is among its competing phases.", "r²SCAN can give a metal moments that are too large, or that the real one lacks, and can choose the wrong order."], "caution": "The crystal's structure or ground state is in some doubt; see the notes after the results.", "values": {"filled_shells": {"Fe 3d": {"electrons_per_atom": 6.7, "centre_eV": -3.17, "lower_mark_eV": -5.2, "upper_mark_eV": -1.1}, "Co 3d": {"electrons_per_atom": 7.8, "centre_eV": -2.8, "lower_mark_eV": -4.9, "upper_mark_eV": -0.9}, "Ni 3d": {"electrons_per_atom": 8.8, "centre_eV": -2.42, "lower_mark_eV": -4.4, "upper_mark_eV": -1.0}}, "states_at_the_fermi_level_per_eV_per_atom": 0.54, "mean_states_per_eV_per_atom_in_ranges_from_the_fermi_level": {"−1.5 to 0 eV": 1.17, "−0.3 to 0 eV": 0.59, "0 to 0.3 eV": 0.77, "0 to 1.5 eV": 0.9}, "shares_at_the_fermi_level_percent": {"Co 3d": 49, "Ni 3d": 19, "Fe 3d": 15, "the rest": 17}, "states_at_the_fermi_level_per_eV_per_atom_of_its_element": {"Fe 3d": 0.34, "Co 3d": 0.53, "Ni 3d": 0.41}}, "structure": {"cell": {"a": 4.99, "b": 6.993, "c": 5.039}, "sites": [["Fe", "4g", 0, 0.25, 0.2581], ["Co", "4a", 0.25, 0, 0], ["Co", "4g", 0, 0.25, 0.7584], ["Ni", "4b", 0.25, 0, 0.5]], "relaxed_in": "r²SCAN", "starting_structure": "a calculated one from the Alexandria database"}, "ground_state": {"method": "r²SCAN", "program": "our DFT code", "energy_above_hull_meV_per_atom": 84, "magnetic_order": "ferromagnetic"}, "notes_on_the_results": {"notes": ["Within 1.5 eV of the Fermi level the density of states, per eV and atom and averaged over about 0.1 eV, is highest (2.64) at −1.45 eV. Within 1.5 eV of the Fermi level it is lowest (0.52) at −0.05 eV.", "The remaining notes are on the crystal's structure and ground state.", "Another structure of this formula, one from Alexandria in space group P4/mmm, lies 18 meV per atom below the crystal."]}, "run_times": {"this_property": ["Our DFT code, r²SCAN single point with density of states (8 atoms, 567 k-points, 3,328-point k-mesh for the density of states, spin-polarised): 58 s on 16 vCPUs (Intel Xeon)."]}}